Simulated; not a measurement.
{"formula": "Zr2Pd9Zn", "space_group": "P4/mmm", "property": "optical response and colour of a metal", "method": {"name": "r²SCAN", "program": "dft", "known_error": "In our tests on 21 metals, its reflectance near 633 nm missed the measured one by 4 percentage points in the median, but by 19 to 28 in copper, TiN and AuAl₂, and in an earlier test by 38 in VN."}, "notes": ["The spectrum is that of independent particles, without local fields or spin–orbit coupling. The free electrons' damping isn't calculated, but taken as 0.1 eV. The transitions between bands are smeared by 0.1 eV, and their lifetimes, which would smooth peaks and dips, are left out.", "A reflectance is a flat surface's at normal incidence, and the colour is that of its mirror reflection in daylight. They and ε are means over polarisations. The film is free-standing and has that mean ε, and the sunlight is AM1.5G. The sphere is far smaller than the wavelength, and a value for a range is a mean over photon energy.", "The lowest plasmon is taken as the first energy at which ε₁ rises through zero with an ε₂ under 2, or under 5 if that zero is sharp. The strongest peak of energy loss can lie far higher. Over 8 eV ε₁ often grazes zero, so the plasmon can be many eV wide, and another zero could have counted. Its energy hasn't been tested against measurement."], "structure": {"cell": {"a": 3.987, "c": 11.738}, "sites": [["Zr", "2g", 0, 0, 0.3248], ["Pd", "1c", 0.5, 0.5, 0], ["Pd", "2e", 0, 0.5, 0.5], ["Pd", "2h", 0.5, 0.5, 0.3321], ["Pd", "4i", 0, 0.5, 0.1626], ["Zn", "1a", 0, 0, 0]], "relaxed_in": "r²SCAN", "starting_structure": "a calculated one from the Alexandria database"}, "values": {"unscreened_plasma_energy_of_free_electrons_eV": 3.61, "least_unscreened_plasma_energy_over_polarisations_eV": 2.51, "polarisation_of_plasmon_and_onset": "across c", "lowest_plasmon_eV": 9.25, "interband_onset_eV": null, "reflectance_percent": {"450 nm": 61, "550 nm": 63, "633 nm": 60, "650 nm": 59}, "permittivity_at_633_nm": {"ε1": 17, "ε2": 39}, "interband_ε2": {"0.5 eV": 32, "0.75 eV": 24, "1 eV": 9.4, "1.25 eV": 11, "1.5 eV": 20, "2 eV": 39, "3 eV": 18, "5 eV": 8.0}, "colour_CIELAB": {"L*": 83, "a*": -3, "b*": 1, "C*": 3}, "sunlight_absorbed_by_an_opaque_piece_percent": 44, "daylight_through_a_10_nm_film_percent": 10, "width_of_hyperbolic_range_eV": 0.0, "absorption_of_a_small_sphere_in_water_um2_per_um3": {"400 to 700 nm": 9.4, "700 to 1350 nm": 2.9}, "mean_interband_ε2_from_800_to_2500_nm": 17}, "ground_state": {"method": "r²SCAN", "program": "dft", "energy_above_hull_meV_per_atom": 2, "magnetic_order": "none"}, "notes_on_the_results": {"notes": ["The free electrons' plasma energy is 3.61 eV (4.1 across c and 2.5 along c). The plasmon is given for light polarised across c, where the crystal conducts best. That polarisation's ε₁ first rises through zero at 0.87 eV, but with an ε₂ of 8.6 that is too damped to count as a plasmon. The lowest zero that is sharp, or has little loss, is the plasmon at 9.25 eV.", "Up to 8 eV, the mean ε₂ of the transitions between bands has a local peak of 40 at 2.1 eV. For light polarised across c, the ε₂ of the transitions between bands is already over 1 at 0.3 eV, the lowest energy that is looked at, so no onset is given. A clear window, in which it stays under 1 just above the plasmon, is looked for only where the plasmon lies under 5 eV.", "At 633 nm, depending on the polarisation, it reflects 61% across c and 58% along c, a contrast of 2 points by the unrounded values.", "Between 0.5 and 5 eV, a small sphere of it in water absorbs with its most prominent peak at 0.85 eV, where its cross-section for each volume is 7.3 μm² per μm³ and ε is −1.9 + 9.0i for the polarisation that absorbs most. By 5 eV that cross-section has risen further, to 67. The sphere's plasmon needs ε₁ near −3.5 and a small ε₂.", "From 0.35 eV to 0.77 eV, ε₁ is negative for one polarisation and positive for another, and that is the widest of several such stretches. But to count as hyperbolic it has to be larger in size than ε₂ in both, and no such range is 0.05 eV wide. Within that stretch it comes nearest at 0.56 eV, where ε is −41 + 28i across c and 21 + 51i along c."]}, "run_times": {"this_property": ["r²SCAN single point with independent-particle optics (12 atoms, 324 k-points, 162-point k-mesh for the optics, 212 bands, k·p interpolation between the k-points): 2.6 min on 4 vCPUs (AMD EPYC)."]}}